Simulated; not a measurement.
{"material": "amorphous Y₂Zr₂O₇ on Ge", "family": "amorphous insulators on silicon, germanium and other cubic channels", "design": {"channel": "Ge", "host": "Zr", "guest": "Y", "share": 0.5, "nitrogen": 0}, "what": "one periodic stack of amorphous Y₂Zr₂O₇ and Ge(001), with two interfaces", "formula": "Y22Zr22Ge88O93", "method": "A stack is periodic, with two abrupt interfaces on Ge(001), and has no native oxide, interlayer, hydrogen or fixed charge. The insulator has just enough extra anions to take the electrons of the faces' cut bonds. The insulator was melted and quenched between the faces by the learned potential PET-MAD, with every mass set to 25 u, under restraints that keep the channel whole, its back bonds free of anions, the anions apart and the film unpolarised. Then r²SCAN relaxed it for up to about eight steps at one k-point, with the channel's inner planes held, and lined up the two sides by the potentials at their atoms. The insulator's edges are medians over 6 cells of the glass alone, which PET-MAD quenched and r²SCAN relaxed. They are from PBE0 with 1/ε∞ of exact exchange, in one snapshot of PET-MAD's zero-point and 300 K vibrations. The channel's edges are HSE06's at r²SCAN's lattice, with the valence edge raised as spin–orbit coupling raises r²SCAN's. The code is our DFT code, but for the channel's lattice and spin–orbit shift and the glass's ε∞, which are VASP's.", "check_against_measurements": {"summary": "This method failed its check, against internal photoemission from one group on 12 channels and photoemission from seven groups on silicon. Between channels, a change in the insulator's conduction edge over the channel's valence edge was 0.68 eV off (root mean square), where 0.5 was allowed and predicting no change gives 0.70. A change of insulator was 0.69 eV off for electrons, against 0.64, and 0.87 for holes, against 0.92. Without silica, both were about twice as far off as predicting no change. Against internal photoemission, the conduction edges of insulators other than silica lay 0.5 eV too low on silicon, on average, and 0.5 eV too high on germanium. Barriers for holes were 0.7 eV too high on average, and Al₂O₃'s and HfO₂'s on silicon 0.9 to 2.3 eV too high. Nine of the alloy channels weren't compared, SiGe among them. The channel's gap, which the barrier for electrons subtracts, is unchecked, as are the density, the permittivity and the bonds.", "properties": {}}, "caveats": ["The potential feels no long-range field, and it sets where the ions near the interface end up, and so the interface's dipole. Melting eight pairs again in r²SCAN moved their mean barriers by up to 0.7 eV, and the standard errors leave that out.", "A stack has a gap if r²SCAN gives it over 0.3 eV at its one k-point. The others are averaged in, and the mean is unsound if they are the majority.", "By our own rule, a cell is partly crystallised if its cations' strongest Bragg peak is over half a perfect crystal's. Glassy ones have 0.15 to 0.4 of it, and some lie between.", "The hybrid's gaps of these glasses can miss those of real films by about 2 eV either way. Silica's is 9.9 eV against a measured 8.9 (Afanas'ev and Stesmans, 2000)."], "this_stack": {"electron_barrier_ev": 2.344, "hole_barrier_ev": 2.764, "r2scan_gap_at_one_k_point_ev": 0.718}, "mean_of_all_stacks": {"electron_barrier_ev": 2.474, "hole_barrier_ev": 2.634, "percent_with_a_gap": 100.0}, "partly_crystallised": false, "strongest_bragg_peak_of_the_cations": 0.233, "mean_atom_of_the_channel_faces": {"bonds_to_insulator_anions": 2.062, "bonds_to_insulator_cations": 0.0, "bonds_along_the_face": 0.0, "share_with_under_four_bonds": 0.0}, "largest_force_left_ev_angstrom": 0.064, "quench_ps": 13.8, "structure_from_learned_potential": {"lattice_angstrom": [[11.361, 0.0, 0.0], [0.0, 11.361, 0.0], [0.0, 0.0, 31.673]], "sites_fractional": [["Ge", 0.9922, 0.0113, 0.4503], ["Ge", 0.2096, 0.2348, 0.4643], ["Ge", 0.0015, 0.495, 0.4462], ["Ge", 0.2858, 0.799, 0.4522], ["Ge", 0.4944, 0.0054, 0.4474], ["Ge", 0.7885, 0.2816, 0.4563], ["Ge", 0.5113, 0.5307, 0.4537], ["Ge", 0.7387, 0.734, 0.4456], ["Ge", 0.1353, 0.371, 0.406], ["Ge", 0.3597, 0.1368, 0.408], ["Ge", 0.1256, 0.8818, 0.4072], ["Ge", 0.3784, 0.6415, 0.406], ["Ge", 0.6224, 0.3742, 0.4123], ["Ge", 0.8741, 0.1368, 0.403], ["Ge", 0.6225, 0.8778, 0.403], ["Ge", 0.8804, 0.6255, 0.4022], ["Ge", 0.0058, 0.254, 0.3589], ["Ge", 0.2515, 0.0037, 0.36], ["Ge", 0.0051, 0.7541, 0.3602], ["Ge", 0.2557, 0.505, 0.3617], ["Ge", 0.4984, 0.2493, 0.3628], ["Ge", 0.7509, 0.0033, 0.3597], ["Ge", 0.5034, 0.7532, 0.3576], ["Ge", 0.7469, 0.4964, 0.3614], ["Ge", 0.125, 0.125, 0.3139], ["Ge", 0.375, 0.375, 0.3139], ["Ge", 0.125, 0.625, 0.3139], ["Ge", 0.375, 0.875, 0.3139], ["Ge", 0.625, 0.125, 0.3139], ["Ge", 0.875, 0.375, 0.3139], ["Ge", 0.625, 0.625, 0.3139], ["Ge", 0.875, 0.875, 0.3139], ["Ge", 0.0, 0.0, 0.269], ["Ge", 0.25, 0.25, 0.269], ["Ge", 0.0, 0.5, 0.269], ["Ge", 0.25, 0.75, 0.269], ["Ge", 0.5, 0.0, 0.269], ["Ge", 0.75, 0.25, 0.269], ["Ge", 0.5, 0.5, 0.269], ["Ge", 0.75, 0.75, 0.269], ["Ge", 0.125, 0.375, 0.2242], ["Ge", 0.375, 0.125, 0.2242], ["Ge", 0.125, 0.875, 0.2242], ["Ge", 0.375, 0.625, 0.2242], ["Ge", 0.625, 0.375, 0.2242], ["Ge", 0.875, 0.125, 0.2242], ["Ge", 0.625, 0.875, 0.2242], ["Ge", 0.875, 0.625, 0.2242], ["Ge", 0.0, 0.25, 0.1793], ["Ge", 0.25, 0.0, 0.1793], ["Ge", 0.0, 0.75, 0.1793], ["Ge", 0.25, 0.5, 0.1793], ["Ge", 0.5, 0.25, 0.1793], ["Ge", 0.75, 0.0, 0.1793], ["Ge", 0.5, 0.75, 0.1793], ["Ge", 0.75, 0.5, 0.1793], ["Ge", 0.125, 0.125, 0.1345], ["Ge", 0.375, 0.375, 0.1345], ["Ge", 0.125, 0.625, 0.1345], ["Ge", 0.375, 0.875, 0.1345], ["Ge", 0.625, 0.125, 0.1345], ["Ge", 0.875, 0.375, 0.1345], ["Ge", 0.625, 0.625, 0.1345], ["Ge", 0.875, 0.875, 0.1345], ["Ge", 0.005, 0.9946, 0.0859], ["Ge", 0.2509, 0.2482, 0.0867], ["Ge", 0.0072, 0.4957, 0.0916], ["Ge", 0.256, 0.7423, 0.0881], ["Ge", 0.495, 0.0042, 0.0896], ["Ge", 0.7563, 0.2448, 0.0898], ["Ge", 0.5007, 0.5003, 0.0873], ["Ge", 0.7525, 0.7498, 0.0892], ["Ge", 0.1279, 0.3798, 0.043], ["Ge", 0.3714, 0.1202, 0.0398], ["Ge", 0.1309, 0.8591, 0.0415], ["Ge", 0.3803, 0.6234, 0.0383], ["Ge", 0.6312, 0.3704, 0.0469], ["Ge", 0.8768, 0.1217, 0.0414], ["Ge", 0.6254, 0.8811, 0.048], ["Ge", 0.8865, 0.621, 0.0488], ["Ge", 0.9831, 0.2731, 0.0001], ["Ge", 0.2729, 0.9609, 0.995], ["Ge", 0.0182, 0.7128, 0.9977], ["Ge", 0.2379, 0.5108, 0.9924], ["Ge", 0.5219, 0.2365, 0.0011], ["Ge", 0.7228, 0.0188, 0.9997], ["Ge", 0.5007, 0.7739, 0.9995], ["Ge", 0.7768, 0.4848, 0.006], ["O", 0.7478, 0.9531, 0.5894], ["O", 0.0298, 0.0552, 0.8884], ["O", 0.3093, 0.4387, 0.5661], ["Y", 0.432, 0.0913, 0.8485], ["Zr", 0.7346, 0.1167, 0.7757], ["O", 0.1883, 0.9793, 0.9484], ["O", 0.9296, 0.8126, 0.7366], ["O", 0.71, 0.502, 0.8003], ["O", 0.3224, 0.7089, 0.9211], ["O", 0.7669, 0.5966, 0.8784], ["O", 0.3019, 0.062, 0.5745], ["Y", 0.7276, 0.9488, 0.5205], ["O", 0.9473, 0.334, 0.5647], ["O", 0.2543, 0.7587, 0.5039], ["Zr", 0.1841, 0.648, 0.633], ["Zr", 0.351, 0.6011, 0.7944], ["Zr", 0.6467, 0.668, 0.8259], ["O", 0.7789, 0.5872, 0.7129], ["Zr", 0.5373, 0.8987, 0.7729], ["O", 0.8688, 0.448, 0.6473], ["O", 0.6379, 0.7764, 0.8784], ["O", 0.0834, 0.5783, 0.5826], ["O", 0.9178, 0.081, 0.7555], ["O", 0.0497, 0.1336, 0.6834], ["Zr", 0.2866, 0.2691, 0.5561], ["Zr", 0.9858, 0.9698, 0.7069], ["Y", 0.0025, 0.3096, 0.6302], ["O", 0.3438, 0.184, 0.9086], ["O", 0.8107, 0.718, 0.8046], ["O", 0.2864, 0.5195, 0.6521], ["Zr", 0.1635, 0.1398, 0.9154], ["Zr", 0.8777, 0.0246, 0.6204], ["O", 0.0648, 0.5575, 0.4924], ["O", 0.148, 0.2522, 0.8658], ["Zr", 0.978, 0.1938, 0.5268], ["Zr", 0.756, 0.7269, 0.9225], ["O", 0.5306, 0.3507, 0.7611], ["Zr", 0.7434, 0.0302, 0.894], ["O", 0.4448, 0.2621, 0.5886], ["O", 0.0536, 0.2828, 0.7941], ["O", 0.2641, 0.7005, 0.8403], ["Y", 0.2315, 0.5888, 0.5347], ["O", 0.6257, 0.1318, 0.9801], ["O", 0.2942, 0.4645, 0.8601], ["Zr", 0.216, 0.601, 0.8943], ["O", 0.2147, 0.7721, 0.6763], ["O", 0.613, 0.4444, 0.6667], ["Zr", 0.597, 0.3722, 0.8189], ["O", 0.2839, 0.7502, 0.7624], ["O", 0.9352, 0.7619, 0.954], ["O", 0.8058, 0.2071, 0.5049], ["O", 0.3611, 0.9787, 0.7774], ["O", 0.8474, 0.1924, 0.6341], ["O", 0.3137, 0.9465, 0.8653], ["O", 0.023, 0.9325, 0.6438], ["Y", 0.8917, 0.8888, 0.809], ["O", 0.5047, 0.5486, 0.8205], ["O", 0.9155, 0.0009, 0.4987], ["O", 0.0028, 0.0928, 0.578], ["Y", 0.7234, 0.5773, 0.6339], ["Y", 0.4415, 0.4367, 0.6215], ["O", 0.4072, 0.3, 0.6784], ["Zr", 0.2475, 0.8659, 0.8131], ["O", 0.131, 0.293, 0.514], ["Y", 0.38, 0.8733, 0.5532], ["O", 0.3142, 0.0631, 0.6694], ["O", 0.0513, 0.6524, 0.879], ["O", 0.2809, 0.256, 0.7585], ["Y", 0.5917, 0.5189, 0.7338], ["O", 0.1242, 0.6126, 0.9731], ["Y", 0.2785, 0.4161, 0.7121], ["O", 0.275, 0.4601, 0.9408], ["O", 0.6953, 0.7514, 0.6663], ["O", 0.7345, 0.2585, 0.8136], ["O", 0.5602, 0.8044, 0.5407], ["O", 0.894, 0.4002, 0.4735], ["O", 0.5086, 0.9085, 0.7103], ["O", 0.6116, 0.7137, 0.759], ["Y", 0.4535, 0.1904, 0.7322], ["O", 0.8634, 0.3211, 0.7236], ["O", 0.4108, 0.2819, 0.8361], ["O", 0.0939, 0.1193, 0.473], ["Y", 0.3113, 0.9044, 0.7094], ["Zr", 0.0124, 0.2377, 0.7357], ["Y", 0.0392, 0.8588, 0.9001], ["Zr", 0.9354, 0.4962, 0.709], ["O", 0.7978, 0.1936, 0.904], ["O", 0.3391, 0.2334, 0.4948], ["O", 0.992, 0.5682, 0.7642], ["O", 0.3904, 0.9066, 0.4735], ["O", 0.0728, 0.2284, 0.9581], ["O", 0.0763, 0.8678, 0.8285], ["Zr", 0.23, 0.3301, 0.8142], ["Zr", 0.7591, 0.7633, 0.7256], ["O", 0.7614, 0.9466, 0.9525], ["O", 0.5926, 0.1234, 0.6492], ["O", 0.0459, 0.6112, 0.6793], ["O", 0.7735, 0.5963, 0.5639], ["O", 0.4064, 0.5554, 0.7345], ["Zr", 0.4337, 0.1157, 0.6243], ["Y", 0.7137, 0.2731, 0.6721], ["O", 0.6451, 0.6154, 0.4665], ["O", 0.0813, 0.3727, 0.699], ["O", 0.4849, 0.795, 0.8215], ["O", 0.9072, 0.3971, 0.8671], ["Y", 0.4572, 0.8298, 0.8985], ["Y", 0.9371, 0.5128, 0.5449], ["Zr", 0.6116, 0.6422, 0.5377], ["O", 0.557, 0.5775, 0.5936], ["O", 0.4754, 0.3301, 0.9612], ["Y", 0.7658, 0.3951, 0.9109], ["O", 0.6539, 0.176, 0.7259], ["O", 0.4749, 0.9451, 0.6096], ["O", 0.1765, 0.2477, 0.6077], ["Y", 0.1027, 0.7145, 0.7342], ["O", 0.2837, 0.723, 0.5857], ["O", 0.4044, 0.8863, 0.9758], ["Y", 0.9191, 0.5629, 0.8317], ["Zr", 0.4024, 0.3508, 0.9027], ["O", 0.8137, 0.9666, 0.6786], ["O", 0.7752, 0.7777, 0.4967], ["O", 0.5788, 0.3779, 0.8849], ["Y", 0.9435, 0.2153, 0.8515], ["O", 0.854, 0.8601, 0.8827], ["O", 0.4658, 0.5505, 0.5069], ["O", 0.7207, 0.9213, 0.7659], ["O", 0.5624, 0.0726, 0.7945], ["O", 0.817, 0.0507, 0.8345], ["Y", 0.1616, 0.0616, 0.6231], ["O", 0.2242, 0.483, 0.7798], ["O", 0.5689, 0.015, 0.8869], ["O", 0.5901, 0.0401, 0.4882], ["Y", 0.6252, 0.9261, 0.6498], ["O", 0.8696, 0.3718, 0.9788], ["O", 0.585, 0.7488, 0.9537], ["O", 0.7431, 0.5559, 0.958], ["O", 0.1319, 0.921, 0.7396]]}, "structure_after_r2scan": {"lattice_angstrom": [[11.361, 0.0, 0.0], [0.0, 11.361, 0.0], [0.0, 0.0, 31.673]], "sites_fractional": [["Ge", 0.9971, 0.0198, 0.4472], ["Ge", 0.2078, 0.2471, 0.461], ["Ge", 0.9843, 0.4925, 0.4489], ["Ge", 0.2793, 0.7956, 0.4496], ["Ge", 0.482, 0.0052, 0.4444], ["Ge", 0.7766, 0.2677, 0.4507], ["Ge", 0.5142, 0.5341, 0.4512], ["Ge", 0.7278, 0.7448, 0.4448], ["Ge", 0.1276, 0.3832, 0.4068], ["Ge", 0.3532, 0.141, 0.4065], ["Ge", 0.1228, 0.8815, 0.406], ["Ge", 0.3775, 0.6411, 0.4049], ["Ge", 0.618, 0.3755, 0.4103], ["Ge", 0.8705, 0.1312, 0.3997], ["Ge", 0.6124, 0.8799, 0.401], ["Ge", 0.8698, 0.6278, 0.4044], ["Ge", 0.0053, 0.2553, 0.3587], ["Ge", 0.251, 0.0034, 0.3591], ["Ge", 0.0008, 0.7503, 0.3603], ["Ge", 0.254, 0.5048, 0.3606], ["Ge", 0.4955, 0.248, 0.3613], ["Ge", 0.7471, 0.9992, 0.3578], ["Ge", 0.5006, 0.7514, 0.356], ["Ge", 0.7459, 0.4969, 0.3607], ["Ge", 0.125, 0.125, 0.3139], ["Ge", 0.375, 0.375, 0.3139], ["Ge", 0.125, 0.625, 0.3139], ["Ge", 0.375, 0.875, 0.3139], ["Ge", 0.625, 0.125, 0.3139], ["Ge", 0.875, 0.375, 0.3139], ["Ge", 0.625, 0.625, 0.3139], ["Ge", 0.875, 0.875, 0.3139], ["Ge", 0.0, 0.0, 0.269], ["Ge", 0.25, 0.25, 0.269], ["Ge", 0.0, 0.5, 0.269], ["Ge", 0.25, 0.75, 0.269], ["Ge", 0.5, 0.0, 0.269], ["Ge", 0.75, 0.25, 0.269], ["Ge", 0.5, 0.5, 0.269], ["Ge", 0.75, 0.75, 0.269], ["Ge", 0.125, 0.375, 0.2242], ["Ge", 0.375, 0.125, 0.2242], ["Ge", 0.125, 0.875, 0.2242], ["Ge", 0.375, 0.625, 0.2242], ["Ge", 0.625, 0.375, 0.2242], ["Ge", 0.875, 0.125, 0.2242], ["Ge", 0.625, 0.875, 0.2242], ["Ge", 0.875, 0.625, 0.2242], ["Ge", 0.0, 0.25, 0.1793], ["Ge", 0.25, 0.0, 0.1793], ["Ge", 0.0, 0.75, 0.1793], ["Ge", 0.25, 0.5, 0.1793], ["Ge", 0.5, 0.25, 0.1793], ["Ge", 0.75, 0.0, 0.1793], ["Ge", 0.5, 0.75, 0.1793], ["Ge", 0.75, 0.5, 0.1793], ["Ge", 0.125, 0.125, 0.1345], ["Ge", 0.375, 0.375, 0.1345], ["Ge", 0.125, 0.625, 0.1345], ["Ge", 0.375, 0.875, 0.1345], ["Ge", 0.625, 0.125, 0.1345], ["Ge", 0.875, 0.375, 0.1345], ["Ge", 0.625, 0.625, 0.1345], ["Ge", 0.875, 0.875, 0.1345], ["Ge", 0.0021, 0.9968, 0.0864], ["Ge", 0.2488, 0.2488, 0.087], ["Ge", 0.0053, 0.4962, 0.0912], ["Ge", 0.253, 0.7435, 0.0887], ["Ge", 0.494, 0.0045, 0.0902], ["Ge", 0.7557, 0.2462, 0.0893], ["Ge", 0.5002, 0.5, 0.0878], ["Ge", 0.7507, 0.7505, 0.0899], ["Ge", 0.1244, 0.3785, 0.0419], ["Ge", 0.3681, 0.1189, 0.0405], ["Ge", 0.1233, 0.8577, 0.0424], ["Ge", 0.377, 0.6239, 0.0394], ["Ge", 0.6281, 0.3701, 0.0459], ["Ge", 0.8761, 0.1234, 0.0399], ["Ge", 0.6248, 0.8822, 0.0483], ["Ge", 0.8788, 0.6186, 0.0484], ["Ge", 0.9817, 0.2736, 0.9967], ["Ge", 0.2671, 0.9589, 0.9978], ["Ge", 0.0082, 0.7125, 0.9981], ["Ge", 0.2312, 0.5169, 0.9942], ["Ge", 0.5164, 0.2342, 0.0019], ["Ge", 0.7187, 0.0203, 0.9998], ["Ge", 0.4966, 0.7748, 0.0017], ["Ge", 0.7729, 0.482, 0.004], ["O", 0.7252, 0.9736, 0.5845], ["O", 0.0077, 0.0413, 0.8926], ["O", 0.2965, 0.444, 0.5649], ["Y", 0.4103, 0.0892, 0.8497], ["Zr", 0.7102, 0.1126, 0.779], ["O", 0.18, 0.9786, 0.9523], ["O", 0.8997, 0.8307, 0.7352], ["O", 0.6883, 0.4941, 0.7998], ["O", 0.2982, 0.7124, 0.9172], ["O", 0.7567, 0.5907, 0.8758], ["O", 0.2787, 0.071, 0.5739], ["Y", 0.7334, 0.9867, 0.5147], ["O", 0.9324, 0.3505, 0.5599], ["O", 0.2429, 0.7516, 0.5004], ["Zr", 0.1781, 0.6593, 0.6338], ["Zr", 0.3377, 0.609, 0.7884], ["Zr", 0.63, 0.6534, 0.8261], ["O", 0.7592, 0.5877, 0.7117], ["Zr", 0.5107, 0.8989, 0.7749], ["O", 0.8693, 0.4847, 0.6375], ["O", 0.6137, 0.7595, 0.8777], ["O", 0.0734, 0.5948, 0.5848], ["O", 0.8911, 0.1012, 0.7534], ["O", 0.0159, 0.1534, 0.6792], ["Zr", 0.2723, 0.2737, 0.5543], ["Zr", 0.9499, 0.9887, 0.7032], ["Y", 0.9815, 0.3195, 0.6265], ["O", 0.3287, 0.1843, 0.91], ["O", 0.7907, 0.7114, 0.8011], ["O", 0.2701, 0.5236, 0.6526], ["Zr", 0.1531, 0.124, 0.914], ["Zr", 0.852, 0.0478, 0.6155], ["O", 0.0314, 0.5553, 0.4973], ["O", 0.1399, 0.2063, 0.8562], ["Zr", 0.9677, 0.2142, 0.5213], ["Zr", 0.7405, 0.7184, 0.9209], ["O", 0.5059, 0.3502, 0.7602], ["Zr", 0.7318, 0.0298, 0.8945], ["O", 0.4295, 0.2642, 0.5878], ["O", 0.0322, 0.3007, 0.7921], ["O", 0.2384, 0.68, 0.8375], ["Y", 0.209, 0.5907, 0.5351], ["O", 0.6188, 0.1297, 0.9799], ["O", 0.2564, 0.439, 0.8653], ["Zr", 0.1965, 0.5926, 0.8936], ["O", 0.2058, 0.7873, 0.6753], ["O", 0.6006, 0.4441, 0.6661], ["Zr", 0.5677, 0.3665, 0.8194], ["O", 0.2593, 0.7598, 0.7612], ["O", 0.9226, 0.7572, 0.9543], ["O", 0.7868, 0.1958, 0.5007], ["O", 0.3336, 0.9783, 0.7823], ["O", 0.8156, 0.2172, 0.6264], ["O", 0.2899, 0.949, 0.8714], ["O", 0.9916, 0.9495, 0.6406], ["Y", 0.8752, 0.8822, 0.8095], ["O", 0.4805, 0.5462, 0.8199], ["O", 0.9272, 0.0135, 0.4967], ["O", 0.9817, 0.1176, 0.5751], ["Y", 0.6999, 0.5905, 0.6353], ["Y", 0.4219, 0.4364, 0.622], ["O", 0.3895, 0.3042, 0.6774], ["Zr", 0.2398, 0.856, 0.8192], ["O", 0.1252, 0.3048, 0.5116], ["Y", 0.3607, 0.8771, 0.5519], ["O", 0.2878, 0.072, 0.6678], ["O", 0.0311, 0.6432, 0.8786], ["O", 0.268, 0.2515, 0.7577], ["Y", 0.576, 0.5108, 0.7329], ["O", 0.1151, 0.614, 0.9739], ["Y", 0.2628, 0.4159, 0.7119], ["O", 0.2726, 0.4673, 0.9435], ["O", 0.6747, 0.764, 0.6708], ["O", 0.704, 0.2532, 0.8171], ["O", 0.526, 0.7942, 0.5392], ["O", 0.8946, 0.3688, 0.4679], ["O", 0.4832, 0.9262, 0.7132], ["O", 0.5823, 0.712, 0.7622], ["Y", 0.4416, 0.1873, 0.7289], ["O", 0.8438, 0.3415, 0.7154], ["O", 0.3988, 0.2805, 0.8373], ["O", 0.0898, 0.1374, 0.4671], ["Y", 0.284, 0.9223, 0.7117], ["Zr", 0.9847, 0.2542, 0.7335], ["Y", 0.0203, 0.8484, 0.9003], ["Zr", 0.9256, 0.5131, 0.7032], ["O", 0.7852, 0.1925, 0.9032], ["O", 0.3318, 0.2364, 0.4939], ["O", 0.9765, 0.5823, 0.76], ["O", 0.3758, 0.9088, 0.4705], ["O", 0.0645, 0.2327, 0.9522], ["O", 0.0616, 0.86, 0.8273], ["Zr", 0.2139, 0.3223, 0.8127], ["Zr", 0.736, 0.7573, 0.7309], ["O", 0.7529, 0.9472, 0.9522], ["O", 0.5582, 0.1274, 0.6557], ["O", 0.0328, 0.6338, 0.6771], ["O", 0.7466, 0.6173, 0.5657], ["O", 0.3937, 0.5591, 0.7302], ["Zr", 0.4086, 0.1187, 0.6232], ["Y", 0.6891, 0.2697, 0.6719], ["O", 0.6403, 0.6253, 0.4681], ["O", 0.0642, 0.3866, 0.6973], ["O", 0.4405, 0.8, 0.8232], ["O", 0.8975, 0.3905, 0.8647], ["Y", 0.4422, 0.8288, 0.9019], ["Y", 0.916, 0.537, 0.5558], ["Zr", 0.5823, 0.6377, 0.5394], ["O", 0.5339, 0.5781, 0.5961], ["O", 0.4663, 0.3258, 0.9622], ["Y", 0.7537, 0.3911, 0.908], ["O", 0.6421, 0.183, 0.7291], ["O", 0.4586, 0.9529, 0.6077], ["O", 0.1583, 0.2596, 0.606], ["Y", 0.0794, 0.7377, 0.7322], ["O", 0.2713, 0.7282, 0.584], ["O", 0.3956, 0.8812, 0.9772], ["Y", 0.9084, 0.5551, 0.8286], ["Zr", 0.3878, 0.3501, 0.9048], ["O", 0.7832, 0.0032, 0.6735], ["O", 0.771, 0.8142, 0.4905], ["O", 0.5621, 0.3848, 0.8854], ["Y", 0.9355, 0.2074, 0.8504], ["O", 0.8339, 0.849, 0.8815], ["O", 0.4607, 0.5347, 0.5034], ["O", 0.6962, 0.9199, 0.769], ["O", 0.5356, 0.0727, 0.7942], ["O", 0.8085, 0.0481, 0.8346], ["Y", 0.1361, 0.0732, 0.6217], ["O", 0.2204, 0.4798, 0.7797], ["O", 0.5577, 0.0108, 0.8853], ["O", 0.5767, 0.0447, 0.4847], ["Y", 0.6048, 0.9355, 0.651], ["O", 0.8652, 0.371, 0.9767], ["O", 0.5756, 0.7471, 0.9548], ["O", 0.735, 0.5515, 0.9559], ["O", 0.0994, 0.9394, 0.7312]]}, "definitions": "The barrier for holes is the channel's valence edge less the insulator's, and that for electrons is the insulator's conduction edge less the channel's. By our own rule, the glass's valence edge passes over one filled level for every 20 anions, which in oxides usually puts it 0.2 to 0.7 eV under the highest, and with nitrogen can put it further. Its conduction edge passes over up to as many empty levels that are spread over fewer than ten atoms.", "run_times": ["r²SCAN and HSE06 on the channel's crystal in our DFT code (8 atoms): 44 s on 16 vCPUs (Intel Xeon).", "melt, quench and vibrations of the glass with PET-MAD, 6 runs (99 atoms): 1,968 to 2,516 s each on 4 vCPUs (AMD EPYC).", "r²SCAN relaxation of the glass in our DFT code, 6 runs (99 atoms): 97 to 996 s each on 16 vCPUs (AMD EPYC, Intel Xeon).", "levels of the glass in our DFT code, once with HSE06 and twice with dielectric-dependent PBE0, 6 runs (99 atoms): 216 to 471 s each on 16 vCPUs (AMD EPYC, Intel Xeon).", "melt and quench of the insulator on the channel with PET-MAD, 10 runs (225 atoms): 667 to 1,393 s each on 16 vCPUs (AMD EPYC, Intel Xeon).", "r²SCAN relaxation of the stack in our DFT code, 10 runs (225 atoms): 245 to 589 s each on 16 vCPUs (AMD EPYC, Intel Xeon)."]}